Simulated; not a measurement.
{"formula": "PbTcBr6", "space_group": "C2/m", "property": "relaxed structure and formation energy", "method": {"name": "r²SCAN+rVV10", "program": "dft", "known_error": "On crystals of molecules or chains in our tests, it missed measured formation enthalpies by 0.07 eV per atom and volumes by 3% on average. Its competing phases and elements may have used any of our builds. Put on one zero, their energies agreed within 0.13 meV per atom in nine of ten, but about one magnetic run in fifty ended in another state."}, "notes": ["The values with spin–orbit coupling rest on a further run, with no atom moved and the spins started along c. All the others leave it out. In our tests on four compounds of Pb, formation energies lay 0.12 eV per atom below measured enthalpies on average without the coupling, and 0.03 below with it.", "The hull is built from a list of measured and predicted phases of these elements, in the same method. Most of those were relaxed by a learned potential and then loosely by DFT, which in a few left the potential's cell as it was.", "In our tests the cohesive energies of 22 transition metals missed by 0.4 eV per atom on average, and a compound carries its elements' errors in proportion.", "Without spin–orbit coupling, which lowers free atoms of Tl, Pb, Bi and Po, the cohesive energy is too high.", "The density takes Tc's mass number as 98.", "A label such as Br1 counts that element's sites, in the structure's order.", "The formation energy is relative to fcc Pb, hcp Tc and solid Br₂.", "Our list of phases has no other structure of this formula, so none was compared.", "Technetium has no stable isotope, so this crystal is radioactive.", "Its gap is called direct or indirect in the zone of the magnetic cell, which is twice as large as the crystal's primitive cell and folds its bands.", "Without a U, the gap in r²SCAN+rVV10 of a compound with moments on an open d shell can be several times too narrow.", "r²SCAN+rVV10 can choose the wrong magnetic order, or give one to a crystal that really has none."], "values": {"formation_energy_eV_per_atom": -0.698, "energy_above_hull_meV_per_atom": 51, "cohesive_energy_eV_per_atom": 3.03, "band_gap_eV": 1.57, "gap_is_direct": false, "least_direct_gap_eV": 1.65, "density_g_per_cm3": 4.68, "volume_Å3_per_atom": 34.77, "magnetic_order": "antiferromagnetic", "kind_of_order_is_decided_in_this_method": true, "net_moment_μB_per_formula_unit": 0.0, "formation_energy_with_spin_orbit_eV_per_atom": -0.661, "band_gap_with_spin_orbit_eV": 1.51, "dimensions_of_bonding": 1, "is_polar": false, "nearest_neighbours_Å": {"Tc–Br": 2.51, "Pb–Br": 3.04}, "neighbours": {"Pb": "6 Br (4 at 3.04 and 2 at 3.06 Å)", "Tc": "6 Br (2 at 2.51 and 4 at 2.52 Å) [TcBr₆ octahedron]", "Br1": "1 Tc at 2.51 Å and 1 Pb at 3.06 Å (Tc–Br–Pb 83°)", "Br2": "1 Tc at 2.52 Å and 1 Pb at 3.04 Å (Tc–Br–Pb 84°)"}, "shortest_distances_of_other_pairs_Å": {"Pb–Tc": 3.73}, "lowest_mixture_of_other_formulas": [{"formula": "TcBr4", "space_group": "Pbca", "share_of_atoms": 0.625, "formation_energy_eV_per_atom": -0.566, "structure_is_from": "the Materials Project"}, {"formula": "PbBr2", "space_group": "Pnma", "share_of_atoms": 0.375, "formation_energy_eV_per_atom": -1.055, "structure_is_from": "the Materials Project"}], "energy_above_that_mixture_meV_per_atom": 51}, "structure": {"cell": {"a": 8.368, "b": 9.988, "c": 7.453, "beta": 116.74}, "sites": [["Pb", "2a", 0, 0, 0], ["Tc", "2c", 0, 0, 0.5], ["Br", "4i", 0.2741, 0, 0.4438], ["Br", "8j", 0.1346, 0.1782, 0.7661]], "relaxed_in": "r²SCAN+rVV10", "before_relaxation": {"source": "a calculated one from the Alexandria database", "space_group": "C2/m", "cell": {"a": 8.815, "b": 11.302, "c": 7.425, "beta": 114.73}, "sites": [["Pb", "2a", 0, 0, 0], ["Tc", "2c", 0, 0, 0.5], ["Br", "4i", 0.2587, 0, 0.4302], ["Br", "8j", 0.1291, 0.1589, 0.7628]]}}, "notes_on_the_results": {"notes": ["DFT reaches this structure both by itself and after a learned potential has taken the relaxation's first steps. No distortion of lower symmetry was looked for, except any that an order of spins or orbitals brings, so the crystal may be unstable against one.", "Through its 6 Br, Pb shares faces with 2 Tc. Through its 6 Br, Tc shares faces with 2 Pb.", "The strongest bonds, judged by their lengths, form chains, and the shortest contact between those is Br–Br at 3.45 Å."]}, "run_times": {"relaxation_and_ground_state": ["The learned potential PET-MAD, first guess at the structure, which DFT may not use (8 atoms): 11 s on 4 vCPUs (AMD EPYC).", "r²SCAN+rVV10 single point, 13 runs: from 7 s (8 atoms, 3×3×3 k-mesh, light settings) to 16 s (16 atoms, 12 k-points, spin-polarised, light settings) on 4 vCPUs (Intel Xeon), summing to 2.5 min.", "r²SCAN+rVV10 single point, 5 runs (16 atoms, spin-polarised, light settings): from 5 s (18 k-points) to 12 s (32 k-points) on 16 vCPUs, summing to 43 s.", "r²SCAN+rVV10 relaxation, 5 runs (spin-polarised): from 6 s (8 atoms, 3×3×3 k-mesh, 5 steps) to 14 s (16 atoms, 72 k-points, 4 steps) on 16 vCPUs, summing to 50 s.", "r²SCAN+rVV10 single point with band energies, 4 runs (16 atoms, spin-polarised): from 14 s (12 k-points, bands at 11 k-points) to 47 s (72 k-points, bands at 83 k-points) on 16 vCPUs, summing to 1.8 min.", "r²SCAN+rVV10+SOC single point with band energies (16 atoms, 12 k-points, bands at 11 k-points): 30 s on 16 vCPUs (Intel Xeon).", "Together these used 73 vCPU-minutes."]}}